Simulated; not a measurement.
{"formula": "Ti3CoPt2", "space_group": "P4/mmm", "property": "magnetic moments under pressure", "method": {"name": "r²SCAN, from cells of slightly less and more volume with the shape and atoms relaxed, at 0 K", "program": "dft", "known_error": "In our tests of r²SCAN on three strongly magnetic metals, the net moment's fall with pressure was within 12% of the measured one in two of them, but three times too small in YFe₂, and in 29 crystals whose d ln m/d ln V was 1 or more, another meta-GGA found no magnetic order in half, and typically differed by a factor of two in the rest."}, "notes": ["The values leave out spin–orbit coupling.", "The remaining notes are on the crystal's structure and ground state.", "r²SCAN puts the magnetic metals Cr, Fe and Co too low in energy beside many of their compounds, so one that has been made can seem unstable, most of all where that element is among its competing phases.", "r²SCAN can give a metal moments that are too large, or that the real one lacks, and can choose the wrong order."], "caution": "Some of these results are doubtful; see the notes after them.", "values": {"log_moment_slope_with_log_volume": null, "hydrostatic_bulk_modulus_GPa": 153}, "structure": {"cell": {"a": 2.894, "c": 10.559}, "sites": [["Ti", "1a", 0, 0, 0], ["Ti", "2g", 0, 0, 0.3547], ["Co", "1d", 0.5, 0.5, 0.5], ["Pt", "2h", 0.5, 0.5, 0.183]], "relaxed_in": "r²SCAN", "starting_structure": "a calculated one from the Alexandria database"}, "ground_state": {"method": "r²SCAN", "program": "dft", "energy_above_hull_meV_per_atom": 55, "magnetic_order": "ferromagnetic", "kind_of_order_is_decided_in_this_method": false}, "notes_on_the_results": {"notes": ["With 2% less and more volume (steps of 0.02 in ln V), and the shape and atoms relaxed, in the same magnetic order, the pressure changes by +3.26 and −2.84 GPa, which is a bulk modulus of 153 GPa. Each 1% of volume changes a by 0.63% and c by −0.26%.", "The integral of the spin density's size, which is 0.54 μB per atom, changes by −12.94% when squeezed and by +3.58% when stretched. Those make no single slope, as where the spin state changes. The squeezed side alone gives a d ln m/d ln V of 6.47 and the stretched side 1.79, and neither counts as a result.", "The remaining notes are on the crystal's structure and ground state.", "The magnetic order is undecided, since the lowest states are too close to rank with confidence."]}, "run_times": {"this_property": ["r²SCAN relaxation in a fixed cell, 7 runs (6 atoms, 972 k-points, spin-polarised): from 13 s (3 steps) to 51 s (5 steps) on 16 vCPUs, summing to 2.9 min."]}}